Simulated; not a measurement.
{"formula": "Li4PbO4", "space_group": "Cmcm", "property": "phonon spectrum", "method": {"name": "harmonic phonons by finite displacements in r²SCAN", "program": "The DFT code for the forces and phonopy 4.13 for the interpolation, with our own scripts for the force constants and sums", "known_error": "In our tests of r²SCAN on insulators without moments, the highest optical frequency at Γ, without any longitudinal shift, was typically 1.3% from the measured one (91 crystals) and the entropy at 298 K 1.2% (62), with nine in ten within about 6 and 4%, but one soft polar mode was 30% too low."}, "notes": ["The force constants are from frozen waves at 6 distinct wavevectors, on a superlattice that is at least 10 Å across.", "The LO–TO splitting is from Born charges and ε∞ found by perturbation theory with r²SCAN.", "The optical frequencies at Γ are without the shift of the longitudinal modes.", "The sums over the modes are given whether or not the crystal survives to each temperature, and leave out anharmonicity and thermal expansion.", "An instability between the calculated wavevectors could be missed, as could a weak one to a uniform strain.", "The Debye temperature is that of a Debye spectrum with the same mean frequency, and can lie far from the usual one, which rests on the sound waves.", "The dispersion's lines are in the reciprocal axes of the conventional cell, and run from Γ up to the wave that doubles the primitive cell. A point with * is interpolated, which is least sure for the lowest branches, and can make a real mode imaginary. At ζ = 0 the longitudinal modes have their shift for that direction.", "Wavevectors q are in the reciprocal axes of the conventional cell.", "The vibrations are calculated without spin–orbit coupling, which can shift them with such heavy atoms.", "The remaining notes are on the crystal's structure and ground state.", "The gap in r²SCAN is typically 20 to 30% too narrow, by our tests."], "values": {"has_imaginary_modes": false, "highest_frequency_cm-1": 691, "optical_frequencies_at_gamma_cm-1": [79, 86, 101, 155, 170, 175, 211, 232, 239, 256, 268, 280, 316, 329, 336, 348, 351, 353, 355, 361, 380, 390, 396, 406, 416, 438, 444, 445, 448, 459, 464, 470, 471, 472, 482, 488, 512, 516, 517, 541, 542, 544, 544, 546, 551, 551, 553, 564, 573, 601, 642], "highest_longitudinal_frequency_at_gamma_cm-1": 691, "frequencies_at_zone_boundary_cm-1": {"q = (1/2, 1/2, 0)": [56, 70, 70, 71, 88, 94, 158, 172, 198, 218, 225, 236, 259, 269, 283, 285, 295, 304, 336, 351, 364, 369, 382, 386, 392, 392, 405, 429, 432, 439, 442, 442, 442, 460, 473, 485, 497, 500, 501, 505, 520, 524, 541, 541, 546, 547, 549, 553, 554, 570, 605, 615, 638, 650], "q = (1, 0, 0)": [59, 75, 77, 84, 91, 95, 177, 181, 188, 225, 230, 240, 242, 262, 263, 275, 286, 296, 309, 363, 363, 364, 384, 388, 393, 399, 408, 419, 428, 431, 436, 446, 453, 458, 468, 488, 491, 495, 499, 508, 526, 536, 536, 538, 540, 552, 552, 556, 579, 582, 594, 615, 643, 672], "q = (1/2, 1/2, 1/2)": [62, 62, 89, 89, 104, 104, 177, 177, 200, 200, 250, 250, 259, 259, 299, 299, 313, 313, 329, 329, 353, 353, 370, 370, 399, 399, 412, 412, 431, 431, 442, 442, 456, 456, 474, 474, 485, 485, 509, 509, 517, 517, 534, 534, 546, 546, 552, 552, 564, 564, 623, 623, 652, 652], "q = (0, 0, 1/2)": [64, 64, 69, 69, 97, 97, 167, 167, 195, 195, 249, 249, 278, 278, 305, 305, 317, 317, 334, 334, 353, 353, 360, 360, 416, 416, 427, 427, 432, 432, 438, 438, 457, 457, 469, 469, 483, 483, 492, 492, 519, 519, 525, 525, 547, 547, 558, 558, 563, 563, 595, 595, 672, 672], "q = (1, 0, 1/2)": [66, 66, 88, 88, 100, 100, 176, 176, 213, 213, 251, 251, 261, 261, 281, 281, 315, 315, 327, 327, 343, 343, 376, 376, 388, 388, 406, 406, 432, 432, 434, 434, 447, 447, 487, 487, 496, 496, 513, 513, 530, 530, 543, 543, 547, 547, 549, 549, 562, 562, 619, 619, 659, 659]}, "dispersion_cm-1": {"(ζ, 0, 0)": {"ζ = 0": [0, 0, 0, 79, 86, 101, 155, 170, 175, 211, 239, 244, 256, 268, 280, 316, 329, 336, 348, 351, 353, 355, 361, 380, 390, 396, 406, 416, 438, 445, 448, 458, 459, 464, 470, 471, 482, 488, 512, 515, 516, 517, 541, 542, 544, 544, 546, 551, 553, 564, 573, 601, 642, 675], "ζ = 1/2*": [50, 53, 77, 88, 90, 92, 167, 198, 209, 213, 215, 222, 231, 249, 281, 300, 307, 312, 341, 351, 360, 367, 375, 394, 398, 399, 400, 406, 413, 439, 440, 451, 455, 456, 478, 487, 491, 492, 508, 516, 519, 533, 534, 535, 539, 547, 552, 555, 555, 568, 611, 613, 626, 672], "ζ = 1": [59, 75, 77, 84, 91, 95, 177, 181, 188, 225, 230, 240, 242, 262, 263, 275, 286, 296, 309, 363, 363, 364, 384, 388, 393, 399, 408, 419, 428, 431, 436, 446, 453, 458, 468, 488, 491, 495, 499, 508, 526, 536, 536, 538, 540, 552, 552, 556, 579, 582, 594, 615, 643, 672]}, "(0, ζ, 0)": {"ζ = 0": [0, 0, 0, 79, 86, 101, 155, 170, 202, 211, 232, 239, 256, 268, 280, 316, 329, 337, 348, 351, 353, 355, 361, 379, 390, 396, 406, 416, 443, 444, 448, 459, 464, 470, 471, 472, 482, 488, 512, 516, 517, 520, 541, 542, 544, 546, 551, 551, 553, 564, 573, 601, 627, 659], "ζ = 1/2*": [60, 61, 62, 77, 78, 95, 171, 174, 196, 200, 230, 230, 240, 261, 293, 297, 311, 324, 331, 337, 364, 365, 369, 390, 392, 400, 411, 412, 432, 437, 439, 441, 455, 464, 477, 483, 495, 500, 505, 506, 512, 525, 535, 541, 544, 546, 552, 564, 566, 572, 584, 618, 635, 651], "ζ = 1": [59, 75, 77, 84, 91, 95, 177, 181, 188, 225, 230, 240, 242, 262, 263, 275, 286, 296, 309, 363, 363, 364, 384, 388, 393, 399, 408, 419, 428, 431, 436, 446, 453, 458, 468, 488, 491, 495, 499, 508, 526, 536, 536, 538, 540, 552, 552, 556, 579, 582, 594, 615, 643, 672]}, "(0, 0, ζ)": {"ζ = 0": [0, 0, 0, 79, 86, 101, 155, 175, 178, 211, 232, 239, 256, 268, 280, 316, 329, 336, 348, 351, 353, 355, 361, 379, 390, 396, 416, 422, 438, 443, 445, 448, 459, 470, 471, 472, 478, 482, 488, 512, 516, 517, 542, 544, 544, 546, 551, 551, 553, 564, 573, 601, 642, 691], "ζ = 1/4*": [36, 36, 62, 80, 93, 93, 167, 170, 174, 218, 237, 242, 269, 272, 281, 311, 321, 336, 339, 350, 350, 355, 359, 370, 393, 411, 422, 425, 437, 438, 441, 444, 459, 460, 469, 477, 481, 482, 484, 507, 515, 519, 529, 534, 545, 548, 555, 556, 558, 565, 582, 601, 653, 686], "ζ = 1/2": [64, 64, 69, 69, 97, 97, 167, 167, 195, 195, 249, 249, 278, 278, 305, 305, 317, 317, 334, 334, 353, 353, 360, 360, 416, 416, 427, 427, 432, 432, 438, 438, 457, 457, 469, 469, 483, 483, 492, 492, 519, 519, 525, 525, 547, 547, 558, 558, 563, 563, 595, 595, 672, 672]}}, "density_of_states": {"bin_width_cm-1": 40, "percent_of_modes": [0, 5, 6, 0, 5, 5, 6, 6, 7, 8, 10, 8, 11, 13, 4, 4, 3, 0]}, "mean_frequency_cm-1": 384, "mean_frequency_by_element_cm-1": {"Li": 444, "Pb": 120, "O": 391}, "debye_temperature_of_the_mean_frequency_K": 737, "widest_gap_cm-1": 49, "branch_groups": [{"branches": 6, "range_cm-1": [0, 106], "kinetic_energy_percent": {"Pb": 87, "O": 10}}, {"branches": 48, "range_cm-1": [155, 691], "kinetic_energy_percent": {"Li": 50, "O": 49}}], "zero_point_energy_meV_per_atom": 71.5, "vibrational_free_energy_meV_per_atom": {"50 K": 71, "100 K": 70, "200 K": 63, "298 K": 49, "600 K": -29, "1000 K": -187}, "vibrational_entropy_J_per_K_mol_atoms": {"50 K": 1.2, "100 K": 3.8, "200 K": 10.4, "298 K": 16.9, "600 K": 31.6, "1000 K": 43.7}, "isochoric_heat_capacity_J_per_K_mol_atoms": {"50 K": 2.2, "100 K": 5.8, "200 K": 13.8, "298 K": 18.5, "600 K": 23.0, "1000 K": 24.2}, "isochoric_specific_heat_at_298_K_J_per_g_K": 0.556, "mean_on_site_force_constant_N_per_m": {"Li": 86, "Pb": 363, "O": 165}, "rms_displacement_along_one_axis_at_298_K_Å": {"Li": 0.104, "Pb": 0.08, "O": 0.089}, "rms_displacement_along_one_axis_at_0_K_Å": {"Li": 0.078, "Pb": 0.032, "O": 0.058}, "rms_displacement_by_axis_at_298_K_Å": {"Li": {"a": 0.103, "b": 0.103, "c": 0.105}, "Pb": {"a": 0.072, "b": 0.093, "c": 0.072}, "O": {"a": 0.087, "b": 0.094, "c": 0.086}}}, "structure": {"cell": {"a": 8.325, "b": 7.177, "c": 6.54}, "sites": [["Li", "8e", 0.1537, 0, 0], ["Li", "8g", 0.146, 0.2569, 0.25], ["Pb", "4c", 0, 0.6434, 0.25], ["O", "8f", 0, 0.2071, 0.0219], ["O", "8g", 0.2245, 0.5155, 0.25]], "relaxed_in": "r²SCAN", "starting_structure": "a measured one from the Crystallography Open Database"}, "ground_state": {"method": "r²SCAN", "program": "dft", "energy_above_hull_meV_per_atom": 0, "magnetic_order": "none"}, "notes_on_the_results": {"notes": ["The zone's boundary is listed only where a wave doubles the cell. The softest mode there has 88% of its kinetic energy on Pb, and moves the atoms mostly along b. Pb moves furthest."]}, "run_times": {"this_property": ["r²SCAN single point (18 atoms, 128 k-points): 14 s on 4 vCPUs (AMD EPYC).", "r²SCAN single point, 73 runs: from 7 s (18 atoms, 128 k-points) to 19 s (36 atoms, 64 k-points) on 16 vCPUs (AMD EPYC), summing to 16 min.", "r²SCAN DFPT permittivity and Born charges with their ground state (18 atoms, 96 k-points, further k-points of its own for the field's response): 22 s on 16 vCPUs (AMD EPYC).", "phonopy, phonon spectrum and thermal properties from given force constants (18 atoms): 4 s on 4 vCPUs (AMD EPYC).", "phonopy, phonon density of states from given force constants (18 atoms): 3 s on 4 vCPUs (AMD EPYC).", "phonopy, phonon dispersion from given force constants (18 atoms): 3 s on 4 vCPUs (AMD EPYC).", "Together these used 4.5 vCPU-hours."]}}